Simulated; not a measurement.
{"formula": "Sr2CaSbO6", "space_group": "C2/m", "property": "plasma frequency and Fermi velocity", "method": {"name": "r²SCAN", "program": "The DFT code and BoltzTraP2 26.3.1", "known_error": "In our tests on 28 metals, its plasma frequencies missed the measured ones by 13% in the median and were mostly too high, most of all in the magnets Fe and FeSn, at 1.7 and 2.6 times the measured."}, "notes": ["BoltzTraP2 interpolated the bands from 2796 irreducible k-points. The sums over the Fermi surface are at 300 K, without spin–orbit coupling. The plasma frequency is Drude's, unscreened. All electrons are taken to have one mean free path λ, which isn't calculated. Correlations that make electrons heavier are left out.", "These are the figures of the magnetic order that is given, and can change much with that order.", "The remaining notes are on the crystal's structure and ground state.", "r²SCAN can give a metal moments that are too large, or that the real one lacks, and can choose the wrong order."], "caution": "The crystal's structure or ground state is in some doubt; see the notes after the results.", "values": {"plasma_frequency_eV": 0.99, "rms_fermi_velocity_1e5_m_per_s": 0.9, "resistivity_times_mean_free_path_1e-16_ohm_m2": 49.2, "lowest_plasma_frequency_eV": 0.88, "highest_plasma_frequency_eV": 1.08, "resistivity_times_mean_free_path_along_best_axis_1e-16_ohm_m2": 40.2, "resistivity_times_mean_free_path_along_worst_axis_1e-16_ohm_m2": 63.0, "spin_polarisation_of_current_percent": -100}, "structure": {"cell": {"a": 10.11, "b": 5.859, "c": 5.907, "beta": 124.85}, "sites": [["Sr", "4i", 0.2464, 0, 0.7328], ["Ca", "2a", 0, 0, 0], ["Sb", "2d", 0, 0.5, 0.5], ["O", "4i", 0.271, 0, 0.1806], ["O", "8j", 0.0508, 0.2639, 0.3218]], "relaxed_in": "r²SCAN", "starting_structure": "a calculated one from the Open Quantum Materials Database"}, "ground_state": {"method": "r²SCAN", "program": "dft", "energy_above_hull_meV_per_atom": 55, "magnetic_order": "ferromagnetic"}, "notes_on_the_results": {"notes": ["The plasma frequency is 1.08 eV at 3° from the normal to the ab plane, 1.01 along b and 0.88 at 3° from a, with a root mean square of 0.99.", "The resistivity times λ is 40.2 × 10⁻¹⁶ Ω m² at 3° from the normal to the ab plane, 49.4 along b and 63.0 at 3° from a, with a harmonic mean of 49.2.", "The mean plasma frequency is 0.01 eV for the majority spin and 0.99 eV for the minority spin, which add in squares. In these sums the two spins have 0.00 and 0.67 states per eV and atom. With one relaxation time, the current's spin polarisation is 100%, in favour of the minority spin.", "The remaining notes are on the crystal's structure and ground state.", "Another structure of this formula, one from the Materials Project in space group P2_1/c, lies 10 meV per atom below the crystal.", "The crystal's carriers and moments are those of holes in its anions' p bands. A functional without exact exchange spreads such holes too far, and so can a hybrid on the same symmetric structure. A real crystal would probably trap them, on single anions or in bonds between two, and not be a magnetic metal."]}, "run_times": {"this_property": ["r²SCAN single point with band energies, 10 runs (10 atoms, 576 k-points, spin-polarised): from 26 s (bands at 150 k-points) to 1.9 min (bands at 932 k-points) on 16 vCPUs (Intel Xeon), summing to 9.4 min.", "BoltzTraP2, band interpolation and Boltzmann transport, 4 runs (10 atoms): from 5 s (9 bands, 150 irreducible k-points) to 55 s (10 bands, 2,796 irreducible k-points) on 4 vCPUs (AMD EPYC), summing to 76 s.", "Together these used 2.6 vCPU-hours."]}}